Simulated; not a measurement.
{"series": "The step along [01-1] (that of faces tilted towards (111)) on W(211)", "what_changes": "the terraces' width", "about": "These values are gathered from the members' own records, and the series may have further members that aren't given here. A pair of members is compared in the methods that have both. The methods disagree on it if two put it in opposite orders, each by more than any stated margin, and it's otherwise too close to tell if one is within that margin. Signs are counted likewise. A percentage is null where the mean size is within the margin. Agreement between methods doesn't show that they're right.", "quantities": [{"quantity": "the step's energy, in meV/Å", "methods_and_checks": ["Single points in VASP on PBEsol's structures, each stretched to the method's own bulk lattice, at 0 K and with no reconstruction. The slabs are about 18 Å thick, with 0.3 eV of smearing. The method missed our check against 13 measured step energies: r²SCAN+rVV10 was within 20% on Cu, Ag, Pt and Pb, but far off on TiN(111) and Nb(110). Its dipoles were 28% and 76% under two measured ones."], "members": [{"member": "6.4 Å, on (433)", "note": "A numerical check moves PBEsol's 379 meV by 62 meV, so the values may be off by about as much.", "r²SCAN+rVV10": 88.2, "PBEsol": 84.8, "RPBE": 75.2, "LDA": 86.7}, {"member": "9.1 Å, on (322)", "note": "A numerical check moves PBEsol's 431 meV by 73 meV, so the values may be off by about as much. In r²SCAN+rVV10, spin lowers the thinner slab by 7 meV for each period of step, so that method's values, which are without spin, aren't of its lowest state. The other methods weren't tried with spin.", "r²SCAN+rVV10": 102.4, "PBEsol": 96.6, "RPBE": 86.7, "LDA": 97.9}, {"member": "11.8 Å, on (855)", "note": "A numerical check moves PBEsol's 444 meV by 90 meV, so the values may be off by about as much. In r²SCAN+rVV10, spin lowers the thinner slab by 16 meV for each period of step, so that method's values, which are without spin, aren't of its lowest state. The other methods weren't tried with spin.", "r²SCAN+rVV10": 106.7, "PBEsol": 99.6, "RPBE": 89.6, "LDA": 100.8}, {"member": "14.6 Å, on (533)", "note": "A numerical check moves PBEsol's 405 meV by 123 meV, so the values may be off by about as much. In r²SCAN+rVV10, spin lowers the thinner slab by 18 meV for each period of step, so that method's values, which are without spin, aren't of its lowest state. The other methods weren't tried with spin. The thinner slab moves PBEsol's dipole of 0.164 debye by 0.047, so the dipoles are only rough.", "r²SCAN+rVV10": 97.8, "PBEsol": 90.6, "RPBE": 81.3, "LDA": 91.8}], "agreement": {"margin": 3.0, "all methods": {"on_each_member's_sign": {"agree": 4, "disagree": 0}, "on_each_pair's_order": {"agree": 5, "disagree": 0, "too_close_to_tell": 1}}, "PBEsol against r²SCAN+rVV10": {"on_each_member's_sign": {"agree": 4, "disagree": 0}, "on_each_pair's_order": {"agree": 5, "disagree": 0, "too_close_to_tell": 1}, "mean_difference": -5.88, "mean_absolute_difference_as_percent_of_the_mean_size": 5.9, "mean_absolute_difference_in_changes_between_members_as_percent_of_their_mean_size": 21.1}, "RPBE against r²SCAN+rVV10": {"on_each_member's_sign": {"agree": 4, "disagree": 0}, "on_each_pair's_order": {"agree": 5, "disagree": 0, "too_close_to_tell": 1}, "mean_difference": -15.6, "mean_absolute_difference_as_percent_of_the_mean_size": 15.8, "mean_absolute_difference_in_changes_between_members_as_percent_of_their_mean_size": 21.8}, "LDA against r²SCAN+rVV10": {"on_each_member's_sign": {"agree": 4, "disagree": 0}, "on_each_pair's_order": {"agree": 5, "disagree": 0, "too_close_to_tell": 1}, "mean_difference": -4.48, "mean_absolute_difference_as_percent_of_the_mean_size": 4.5, "mean_absolute_difference_in_changes_between_members_as_percent_of_their_mean_size": 24.8}}}, {"quantity": "the step's dipole, in debye for each period", "methods_and_checks": ["Single points in VASP on PBEsol's structures, each stretched to the method's own bulk lattice, at 0 K and with no reconstruction. The slabs are about 18 Å thick, with 0.3 eV of smearing. The method missed our check against 13 measured step energies: r²SCAN+rVV10 was within 20% on Cu, Ag, Pt and Pb, but far off on TiN(111) and Nb(110). Its dipoles were 28% and 76% under two measured ones."], "members": [{"member": "6.4 Å, on (433)", "note": "A numerical check moves PBEsol's 379 meV by 62 meV, so the values may be off by about as much.", "r²SCAN+rVV10": 0.172, "PBEsol": 0.174, "RPBE": 0.171, "LDA": 0.17}, {"member": "9.1 Å, on (322)", "note": "A numerical check moves PBEsol's 431 meV by 73 meV, so the values may be off by about as much. In r²SCAN+rVV10, spin lowers the thinner slab by 7 meV for each period of step, so that method's values, which are without spin, aren't of its lowest state. The other methods weren't tried with spin.", "r²SCAN+rVV10": 0.176, "PBEsol": 0.171, "RPBE": 0.166, "LDA": 0.167}, {"member": "11.8 Å, on (855)", "note": "A numerical check moves PBEsol's 444 meV by 90 meV, so the values may be off by about as much. In r²SCAN+rVV10, spin lowers the thinner slab by 16 meV for each period of step, so that method's values, which are without spin, aren't of its lowest state. The other methods weren't tried with spin.", "r²SCAN+rVV10": 0.169, "PBEsol": 0.164, "RPBE": 0.158, "LDA": 0.159}, {"member": "14.6 Å, on (533)", "note": "A numerical check moves PBEsol's 405 meV by 123 meV, so the values may be off by about as much. In r²SCAN+rVV10, spin lowers the thinner slab by 18 meV for each period of step, so that method's values, which are without spin, aren't of its lowest state. The other methods weren't tried with spin. The thinner slab moves PBEsol's dipole of 0.164 debye by 0.047, so the dipoles are only rough.", "r²SCAN+rVV10": 0.167, "PBEsol": 0.164, "RPBE": 0.158, "LDA": 0.16}], "agreement": {"margin": 0.02, "all methods": {"on_each_member's_sign": {"agree": 4, "disagree": 0}, "on_each_pair's_order": {"agree": 0, "disagree": 0, "too_close_to_tell": 6}}, "PBEsol against r²SCAN+rVV10": {"on_each_member's_sign": {"agree": 4, "disagree": 0}, "on_each_pair's_order": {"agree": 0, "disagree": 0, "too_close_to_tell": 6}, "mean_difference": -0.00275, "mean_absolute_difference_as_percent_of_the_mean_size": 2.2, "mean_absolute_difference_in_changes_between_members_as_percent_of_their_mean_size": null}, "RPBE against r²SCAN+rVV10": {"on_each_member's_sign": {"agree": 4, "disagree": 0}, "on_each_pair's_order": {"agree": 0, "disagree": 0, "too_close_to_tell": 6}, "mean_difference": -0.00775, "mean_absolute_difference_as_percent_of_the_mean_size": 4.5, "mean_absolute_difference_in_changes_between_members_as_percent_of_their_mean_size": null}, "LDA against r²SCAN+rVV10": {"on_each_member's_sign": {"agree": 4, "disagree": 0}, "on_each_pair's_order": {"agree": 0, "disagree": 0, "too_close_to_tell": 6}, "mean_difference": -0.007, "mean_absolute_difference_as_percent_of_the_mean_size": 4.1, "mean_absolute_difference_in_changes_between_members_as_percent_of_their_mean_size": null}}}]}